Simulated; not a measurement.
{"material": "amorphous La₀.₇Si₀.₃O₁N₀.₄₃ on GaN", "family": "amorphous insulators on GaN and silicon carbide", "design": {"channel": "GaN", "host": "La", "guest": "Si", "share": 0.3, "nitrogen": 0.3}, "what": "one periodic stack of amorphous La₀.₇Si₀.₃O₁N₀.₄₃ and GaN(0001), with two interfaces", "formula": "Ga120La31H18N141O50Si13", "method": "Quenched from the melt with the learned potential PET-MAD, and partly relaxed in r²SCAN with the channel's inner planes held. The barriers use this stack's line-up, HSE06 edges for the channel, and dielectric-dependent PBE0 edges for the vibrating glass. The channel is two mirrored halves, whose backs are capped with hydrogen and face each other across a gap.", "check_against_measurements": {"summary": "Barriers for holes were compared with 18 photoemission values from three groups, mostly of simple oxides on GaN. A change of insulator within one group's values was 0.63 eV off, against 1.03 eV for predicting no change, but among the metal oxides alone it was hardly better than predicting no change. Barriers for electrons failed the same check (1.6 eV off, no better than no change), and oxynitrides, the interface's own dipole and the other properties are unchecked.", "properties": {"barrier for holes": {"bar": "missed, with an error in a change of 0.63 eV, where 0.5 was allowed and predicting no change gives 1.03", "least_change_taken_as_resolved": "0.65 eV"}}, "failed": {"barrier for electrons": "an error in a change of 1.63 eV, against a bar of 0.50 and 1.60 for predicting no change"}}, "known_limit": "Against 12 measured cases on GaN and SiC, ten of this method's conduction edges were within about 0.8 eV, as often high as low. MgO's was about 3 eV too low, and that of an oxide of Al and Ti 1.5 eV too high. So a change in the barrier for electrons between insulators was no better than predicting none.", "caveats": ["By our own rule, a cell is partly crystallised if its cations' strongest Bragg peak is over half a perfect crystal's. Glassy ones have 0.15 to 0.4 of it, and some lie between.", "The hybrid's gaps of these glasses can miss those of real films by about 2 eV either way. Silica's is 9.9 eV against a measured 8.9 (Afanas'ev and Stesmans, 2000), and MgO's barriers on GaN are 2.3 eV for holes and 0.1 for electrons, against a measured 1.2 and 2.8 (Supardan and colleagues, 2019)."], "against_photoemission": "This very pair wasn't compared. In the check's La₂O₃ on GaN, the barrier for holes is 0.97 eV below one group's measured value. Nitrogen moves the valence edge, and this design may miss by another amount.", "quench_ps": 13.8, "partly_crystallised": false, "strongest_bragg_peak_of_the_cations": 0.24, "barriers_ev": {"electrons": 2.024, "holes": -1.089}, "r2scan_gap_at_one_k_point_ev": 0.725, "largest_force_left_ev_angstrom": 0.068, "structure_from_learned_potential": {"lattice_angstrom": [[9.567, 5.524, 0.0], [-9.567, 5.524, 0.0], [0.0, 0.0, 48.824]], "sites_fractional": [["Ga", 0.002, 0.4982, 0.578], ["Ga", 0.1571, 0.8237, 0.5734], ["Ga", 0.0022, 0.0042, 0.5729], ["Ga", 0.1646, 0.3353, 0.5648], ["Ga", 0.3305, 0.6719, 0.5758], ["Ga", 0.3415, 0.162, 0.5752], ["Ga", 0.4959, 0.4925, 0.5763], ["Ga", 0.6799, 0.8347, 0.576], ["Ga", 0.5028, 0.9945, 0.5663], ["Ga", 0.6656, 0.3292, 0.5737], ["Ga", 0.8185, 0.6489, 0.578], ["Ga", 0.8333, 0.1606, 0.5783], ["N", 0.1627, 0.6618, 0.5605], ["N", 0.331, 0.9915, 0.5616], ["N", 0.176, 0.1704, 0.5608], ["N", 0.3341, 0.504, 0.5622], ["N", 0.5062, 0.8289, 0.5615], ["N", 0.4995, 0.329, 0.5608], ["N", 0.6612, 0.6598, 0.5619], ["N", 0.8368, 0.0035, 0.5605], ["N", 0.6687, 0.1643, 0.5615], ["N", 0.8351, 0.4948, 0.5622], ["N", 0.99, 0.8267, 0.563], ["N", 0.9938, 0.3295, 0.5618], ["Ga", 0.1656, 0.6651, 0.5214], ["Ga", 0.3313, 0.999, 0.5205], ["Ga", 0.1678, 0.165, 0.5202], ["Ga", 0.3371, 0.5035, 0.5209], ["Ga", 0.5013, 0.8303, 0.5208], ["Ga", 0.5002, 0.3335, 0.5213], ["Ga", 0.6669, 0.666, 0.5222], ["Ga", 0.833, 0.0006, 0.5214], ["Ga", 0.6695, 0.1689, 0.5207], ["Ga", 0.8346, 0.5009, 0.5222], ["Ga", 0.9969, 0.831, 0.5221], ["Ga", 0.9956, 0.3332, 0.521], ["N", 0.0, 0.5, 0.5084], ["N", 0.1667, 0.8333, 0.5084], ["N", 0.0, 0.0, 0.5084], ["N", 0.1667, 0.3333, 0.5084], ["N", 0.3333, 0.6667, 0.5084], ["N", 0.3333, 0.1667, 0.5084], ["N", 0.5, 0.5, 0.5084], ["N", 0.6667, 0.8333, 0.5084], ["N", 0.5, 0.0, 0.5084], ["N", 0.6667, 0.3333, 0.5084], ["N", 0.8333, 0.6667, 0.5084], ["N", 0.8333, 0.1667, 0.5084], ["Ga", 0.0, 0.5, 0.4683], ["Ga", 0.1667, 0.8333, 0.4683], ["Ga", 0.0, 0.0, 0.4683], ["Ga", 0.1667, 0.3333, 0.4683], ["Ga", 0.3333, 0.6667, 0.4683], ["Ga", 0.3333, 0.1667, 0.4683], ["Ga", 0.5, 0.5, 0.4683], ["Ga", 0.6667, 0.8333, 0.4683], ["Ga", 0.5, 0.0, 0.4683], ["Ga", 0.6667, 0.3333, 0.4683], ["Ga", 0.8333, 0.6667, 0.4683], ["Ga", 0.8333, 0.1667, 0.4683], ["N", 0.1667, 0.6667, 0.4552], ["N", 0.3333, 1.0, 0.4552], ["N", 0.1667, 0.1667, 0.4552], ["N", 0.3333, 0.5, 0.4552], ["N", 0.5, 0.8333, 0.4552], ["N", 0.5, 0.3333, 0.4552], ["N", 0.6667, 0.6667, 0.4552], ["N", 0.8333, 1.0, 0.4552], ["N", 0.6667, 0.1667, 0.4552], ["N", 0.8333, 0.5, 0.4552], ["N", 0.0, 0.8333, 0.4552], ["N", 1.0, 0.3333, 0.4552], ["Ga", 0.1667, 0.6667, 0.4151], ["Ga", 0.3333, 1.0, 0.4151], ["Ga", 0.1667, 0.1667, 0.4151], ["Ga", 0.3333, 0.5, 0.4151], ["Ga", 0.5, 0.8333, 0.4151], ["Ga", 0.5, 0.3333, 0.4151], ["Ga", 0.6667, 0.6667, 0.4151], ["Ga", 0.8333, 1.0, 0.4151], ["Ga", 0.6667, 0.1667, 0.4151], ["Ga", 0.8333, 0.5, 0.4151], ["Ga", 0.0, 0.8333, 0.4151], ["Ga", 1.0, 0.3333, 0.4151], ["N", 0.0, 0.5, 0.402], ["N", 0.1667, 0.8333, 0.402], ["N", 0.0, 0.0, 0.402], ["N", 0.1667, 0.3333, 0.402], ["N", 0.3333, 0.6667, 0.402], ["N", 0.3333, 0.1667, 0.402], ["N", 0.5, 0.5, 0.402], ["N", 0.6667, 0.8333, 0.402], ["N", 0.5, 0.0, 0.402], ["N", 0.6667, 0.3333, 0.402], ["N", 0.8333, 0.6667, 0.402], ["N", 0.8333, 0.1667, 0.402], ["Ga", 0.0, 0.5, 0.3619], ["Ga", 0.1667, 0.8333, 0.3619], ["Ga", 0.0, 0.0, 0.3619], ["Ga", 0.1667, 0.3333, 0.3619], ["Ga", 0.3333, 0.6667, 0.3619], ["Ga", 0.3333, 0.1667, 0.3619], ["Ga", 0.5, 0.5, 0.3619], ["Ga", 0.6667, 0.8333, 0.3619], ["Ga", 0.5, 0.0, 0.3619], ["Ga", 0.6667, 0.3333, 0.3619], ["Ga", 0.8333, 0.6667, 0.3619], ["Ga", 0.8333, 0.1667, 0.3619], ["N", 0.1667, 0.6667, 0.3488], ["N", 0.3333, 1.0, 0.3488], ["N", 0.1667, 0.1667, 0.3488], ["N", 0.3333, 0.5, 0.3488], ["N", 0.5, 0.8333, 0.3488], ["N", 0.5, 0.3333, 0.3488], ["N", 0.6667, 0.6667, 0.3488], ["N", 0.8333, 1.0, 0.3488], ["N", 0.6667, 0.1667, 0.3488], ["N", 0.8333, 0.5, 0.3488], ["N", 0.0, 0.8333, 0.3488], ["N", 1.0, 0.3333, 0.3488], ["H", 0.3333, 1.0, 0.3279], ["H", 0.1667, 0.1667, 0.3279], ["H", 0.3333, 0.5, 0.3279], ["H", 0.5, 0.8333, 0.3279], ["H", 0.6667, 0.6667, 0.3279], ["H", 0.6667, 0.1667, 0.3279], ["H", 0.8333, 0.5, 0.3279], ["H", 0.0, 0.8333, 0.3279], ["H", 1.0, 0.3333, 0.3279], ["Ga", 0.9851, 0.4924, 0.9971], ["Ga", 0.1649, 0.8339, 0.007], ["Ga", 0.0115, 0.0135, 0.9963], ["Ga", 0.1788, 0.3439, 0.9957], ["Ga", 0.336, 0.6682, 0.0014], ["Ga", 0.3578, 0.1776, 0.0004], ["Ga", 0.5041, 0.5043, 0.0034], ["Ga", 0.6657, 0.832, 0.9996], ["Ga", 0.4996, 0.9953, 0.9992], ["Ga", 0.6473, 0.3236, 0.9992], ["Ga", 0.8325, 0.672, 0.9992], ["Ga", 0.8354, 0.1675, 0.0068], ["N", 0.1603, 0.6615, 0.0108], ["N", 0.3355, 0.9988, 0.0134], ["N", 0.1824, 0.1774, 0.0107], ["N", 0.333, 0.5022, 0.0139], ["N", 0.5026, 0.8353, 0.0138], ["N", 0.503, 0.3431, 0.0172], ["N", 0.6709, 0.6734, 0.0144], ["N", 0.8355, 0.9992, 0.0121], ["N", 0.666, 0.1653, 0.0126], ["N", 0.823, 0.4965, 0.0118], ["N", 0.0014, 0.8412, 0.0127], ["N", 0.0061, 0.3354, 0.0112], ["Ga", 0.1658, 0.6642, 0.0534], ["Ga", 0.3351, 0.0017, 0.0541], ["Ga", 0.1695, 0.1691, 0.0517], ["Ga", 0.3328, 0.4989, 0.0535], ["Ga", 0.5012, 0.8339, 0.0535], ["Ga", 0.5005, 0.3346, 0.0553], ["Ga", 0.6674, 0.6674, 0.0538], ["Ga", 0.8335, 0.9974, 0.0534], ["Ga", 0.6652, 0.167, 0.0537], ["Ga", 0.831, 0.4994, 0.0523], ["Ga", 0.998, 0.8344, 0.0535], ["Ga", 0.0037, 0.3357, 0.0531], ["N", 0.0, 0.5, 0.0663], ["N", 0.1667, 0.8333, 0.0663], ["N", 0.0, 0.0, 0.0663], ["N", 0.1667, 0.3333, 0.0663], ["N", 0.3333, 0.6667, 0.0663], ["N", 0.3333, 0.1667, 0.0663], ["N", 0.5, 0.5, 0.0663], ["N", 0.6667, 0.8333, 0.0663], ["N", 0.5, 0.0, 0.0663], ["N", 0.6667, 0.3333, 0.0663], ["N", 0.8333, 0.6667, 0.0663], ["N", 0.8333, 0.1667, 0.0663], ["Ga", 0.0, 0.5, 0.1064], ["Ga", 0.1667, 0.8333, 0.1064], ["Ga", 0.0, 0.0, 0.1064], ["Ga", 0.1667, 0.3333, 0.1064], ["Ga", 0.3333, 0.6667, 0.1064], ["Ga", 0.3333, 0.1667, 0.1064], ["Ga", 0.5, 0.5, 0.1064], ["Ga", 0.6667, 0.8333, 0.1064], ["Ga", 0.5, 0.0, 0.1064], ["Ga", 0.6667, 0.3333, 0.1064], ["Ga", 0.8333, 0.6667, 0.1064], ["Ga", 0.8333, 0.1667, 0.1064], ["N", 0.1667, 0.6667, 0.1195], ["N", 0.3333, 1.0, 0.1195], ["N", 0.1667, 0.1667, 0.1195], ["N", 0.3333, 0.5, 0.1195], ["N", 0.5, 0.8333, 0.1195], ["N", 0.5, 0.3333, 0.1195], ["N", 0.6667, 0.6667, 0.1195], ["N", 0.8333, 1.0, 0.1195], ["N", 0.6667, 0.1667, 0.1195], ["N", 0.8333, 0.5, 0.1195], ["N", 0.0, 0.8333, 0.1195], ["N", 1.0, 0.3333, 0.1195], ["Ga", 0.1667, 0.6667, 0.1596], ["Ga", 0.3333, 1.0, 0.1596], ["Ga", 0.1667, 0.1667, 0.1596], ["Ga", 0.3333, 0.5, 0.1596], ["Ga", 0.5, 0.8333, 0.1596], ["Ga", 0.5, 0.3333, 0.1596], ["Ga", 0.6667, 0.6667, 0.1596], ["Ga", 0.8333, 1.0, 0.1596], ["Ga", 0.6667, 0.1667, 0.1596], ["Ga", 0.8333, 0.5, 0.1596], ["Ga", 0.0, 0.8333, 0.1596], ["Ga", 1.0, 0.3333, 0.1596], ["N", 0.0, 0.5, 0.1727], ["N", 0.1667, 0.8333, 0.1727], ["N", 0.0, 0.0, 0.1727], ["N", 0.1667, 0.3333, 0.1727], ["N", 0.3333, 0.6667, 0.1727], ["N", 0.3333, 0.1667, 0.1727], ["N", 0.5, 0.5, 0.1727], ["N", 0.6667, 0.8333, 0.1727], ["N", 0.5, 0.0, 0.1727], ["N", 0.6667, 0.3333, 0.1727], ["N", 0.8333, 0.6667, 0.1727], ["N", 0.8333, 0.1667, 0.1727], ["Ga", 0.0, 0.5, 0.2128], ["Ga", 0.1667, 0.8333, 0.2128], ["Ga", 0.0, 0.0, 0.2128], ["Ga", 0.1667, 0.3333, 0.2128], ["Ga", 0.3333, 0.6667, 0.2128], ["Ga", 0.3333, 0.1667, 0.2128], ["Ga", 0.5, 0.5, 0.2128], ["Ga", 0.6667, 0.8333, 0.2128], ["Ga", 0.5, 0.0, 0.2128], ["Ga", 0.6667, 0.3333, 0.2128], ["Ga", 0.8333, 0.6667, 0.2128], ["Ga", 0.8333, 0.1667, 0.2128], ["N", 0.1667, 0.6667, 0.2259], ["N", 0.3333, 1.0, 0.2259], ["N", 0.1667, 0.1667, 0.2259], ["N", 0.3333, 0.5, 0.2259], ["N", 0.5, 0.8333, 0.2259], ["N", 0.5, 0.3333, 0.2259], ["N", 0.6667, 0.6667, 0.2259], ["N", 0.8333, 1.0, 0.2259], ["N", 0.6667, 0.1667, 0.2259], ["N", 0.8333, 0.5, 0.2259], ["N", 0.0, 0.8333, 0.2259], ["N", 1.0, 0.3333, 0.2259], ["H", 0.3333, 1.0, 0.2468], ["H", 0.1667, 0.1667, 0.2468], ["H", 0.3333, 0.5, 0.2468], ["H", 0.5, 0.8333, 0.2468], ["H", 0.6667, 0.6667, 0.2468], ["H", 0.6667, 0.1667, 0.2468], ["H", 0.8333, 0.5, 0.2468], ["H", 0.0, 0.8333, 0.2468], ["H", 1.0, 0.3333, 0.2468], ["La", 0.0065, 0.0401, 0.6981], ["Si", 0.0009, 0.5758, 0.8044], ["Si", 0.3614, 0.779, 0.7531], ["O", 0.2273, 0.1014, 0.7229], ["La", 0.3639, 0.794, 0.9205], ["O", 0.5679, 0.8318, 0.8222], ["Si", 0.7926, 0.8314, 0.7454], ["La", 0.6367, 0.2312, 0.8854], ["La", 0.734, 0.6201, 0.6909], ["Si", 0.6895, 0.4989, 0.8274], ["O", 0.4242, 0.06, 0.8319], ["O", 0.4193, 0.3664, 0.7241], ["O", 0.1922, 0.7305, 0.6564], ["O", 0.3361, 0.1359, 0.613], ["O", 0.2887, 0.4315, 0.8137], ["N", 0.1029, 0.8035, 0.8636], ["La", 0.8314, 0.3383, 0.6429], ["O", 0.1434, 0.0109, 0.8094], ["O", 0.8555, 0.9992, 0.6587], ["O", 0.6442, 0.7987, 0.9605], ["O", 0.8485, 0.0085, 0.8349], ["O", 0.2163, 0.1827, 0.6679], ["O", 0.6477, 0.3249, 0.6118], ["N", 0.7792, 0.6076, 0.6169], ["Si", 0.2653, 0.2535, 0.7376], ["O", 0.4503, 0.887, 0.7775], ["La", 0.9344, 0.3532, 0.723], ["O", 0.3247, 0.6163, 0.761], ["La", 0.8028, 0.5631, 0.7607], ["O", 0.345, 0.6109, 0.8533], ["O", 0.2011, 0.3806, 0.9568], ["O", 0.437, 0.043, 0.6803], ["O", 0.9256, 0.6885, 0.9083], ["La", 0.5384, 0.6317, 0.7965], ["La", 0.2189, 0.2477, 0.626], ["O", 0.2975, 0.2205, 0.8581], ["La", 0.1569, 0.948, 0.7663], ["O", 0.8709, 0.0861, 0.9043], ["La", 0.5084, 0.6885, 0.636], ["N", 0.2339, 0.3285, 0.9058], ["O", 0.9212, 0.4403, 0.9622], ["La", 0.3613, 0.826, 0.8278], ["N", 0.1489, 0.3064, 0.7304], ["La", 0.304, 0.0222, 0.874], ["N", 0.3264, 0.7112, 0.6132], ["N", 0.6159, 0.4582, 0.7951], ["O", 0.2209, 0.7903, 0.7465], ["La", 0.3879, 0.9619, 0.6362], ["O", 0.5149, 0.5185, 0.9657], ["O", 0.1315, 0.5322, 0.7038], ["La", 0.0411, 0.5508, 0.8754], ["La", 0.1032, 0.7191, 0.7018], ["La", 0.7669, 0.496, 0.9359], ["N", 0.1472, 0.5883, 0.8179], ["La", 0.9456, 0.2894, 0.9319], ["O", 0.0103, 0.7201, 0.7917], ["La", 0.3465, 0.5489, 0.7135], ["O", 0.8954, 0.2013, 0.7671], ["N", 0.724, 0.8541, 0.6135], ["N", 0.0243, 0.0571, 0.9594], ["N", 0.166, 0.5491, 0.9156], ["N", 0.6699, 0.637, 0.8389], ["La", 0.1147, 0.3663, 0.7783], ["O", 0.6834, 0.6673, 0.7356], ["La", 0.2492, 0.177, 0.9372], ["La", 0.4268, 0.2355, 0.6869], ["O", 0.4836, 0.9736, 0.9614], ["La", 0.8658, 0.8908, 0.9328], ["O", 0.8852, 0.8537, 0.8753], ["Si", 0.5019, 0.6466, 0.9526], ["O", 0.5831, 0.3878, 0.9044], ["O", 0.8645, 0.5347, 0.8268], ["N", 0.7683, 0.8363, 0.7794], ["Si", 0.2131, 0.4921, 0.8356], ["O", 0.3771, 0.6747, 0.9649], ["N", 0.4971, 0.2261, 0.97], ["O", 0.9491, 0.4704, 0.7779], ["O", 0.9528, 0.8551, 0.7392], ["O", 0.604, 0.3634, 0.8478], ["N", 0.0304, 0.5066, 0.6168], ["Si", 0.6276, 0.4565, 0.6249], ["O", 0.6268, 0.4176, 0.6582], ["Si", 0.2622, 0.4731, 0.9239], ["N", 0.5887, 0.9452, 0.6479], ["La", 0.7399, 0.022, 0.7938], ["O", 0.5193, 0.6194, 0.6797], ["La", 0.934, 0.8385, 0.6324], ["O", 0.0426, 0.0461, 0.6093], ["N", 0.0749, 0.3693, 0.8528], ["La", 0.0465, 0.1656, 0.8688], ["Si", 0.1619, 0.6686, 0.6249], ["O", 0.0996, 0.9714, 0.9058], ["N", 0.8643, 0.5349, 0.7154], ["O", 0.9577, 0.8145, 0.6799], ["O", 0.7838, 0.9376, 0.7228], ["La", 0.6643, 0.8457, 0.8634], ["La", 0.6222, 0.9867, 0.6946], ["O", 0.4399, 0.8042, 0.7232], ["Si", 0.7511, 0.9973, 0.633], ["N", 0.477, 0.4569, 0.615], ["La", 0.9325, 0.8354, 0.8261], ["O", 0.801, 0.2247, 0.6877], ["O", 0.1387, 0.8006, 0.6114], ["N", 0.8209, 0.1566, 0.6165], ["O", 0.27, 0.2246, 0.7701], ["N", 0.446, 0.6088, 0.9197], ["N", 0.4076, 0.074, 0.9182], ["O", 0.8414, 0.6963, 0.9624], ["La", 0.3843, 0.2321, 0.8139], ["O", 0.8535, 0.3844, 0.8992], ["La", 0.4531, 0.4494, 0.8775], ["Si", 0.5173, 0.1223, 0.9456], ["Si", 0.0044, 0.8216, 0.8881], ["O", 0.4721, 0.898, 0.8778], ["O", 0.6807, 0.2073, 0.9354]]}, "structure_after_r2scan": {"lattice_angstrom": [[9.567, 5.524, 0.0], [-9.567, 5.524, 0.0], [0.0, 0.0, 48.824]], "sites_fractional": [["Ga", 0.9995, 0.4962, 0.5783], ["Ga", 0.1549, 0.8222, 0.5737], ["Ga", 0.0013, 0.0024, 0.5737], ["Ga", 0.1643, 0.3338, 0.5656], ["Ga", 0.3274, 0.6705, 0.5764], ["Ga", 0.3409, 0.1599, 0.575], ["Ga", 0.494, 0.4907, 0.5764], ["Ga", 0.6809, 0.8345, 0.5759], ["Ga", 0.5018, 0.9937, 0.5673], ["Ga", 0.6643, 0.3281, 0.5744], ["Ga", 0.8153, 0.6465, 0.5789], ["Ga", 0.8343, 0.1603, 0.5782], ["N", 0.1609, 0.6606, 0.5605], ["N", 0.3295, 0.9891, 0.5612], ["N", 0.1753, 0.169, 0.5609], ["N", 0.3328, 0.5032, 0.562], ["N", 0.5048, 0.828, 0.5618], ["N", 0.499, 0.3276, 0.5607], ["N", 0.66, 0.6585, 0.5619], ["N", 0.8377, 0.0033, 0.5604], ["N", 0.6678, 0.1636, 0.5618], ["N", 0.833, 0.4936, 0.5624], ["N", 0.9883, 0.8254, 0.5629], ["N", 0.9944, 0.3292, 0.5617], ["Ga", 0.1654, 0.665, 0.5216], ["Ga", 0.3312, 0.9984, 0.5208], ["Ga", 0.1677, 0.1649, 0.5206], ["Ga", 0.3367, 0.5034, 0.5213], ["Ga", 0.5012, 0.8303, 0.5213], ["Ga", 0.5004, 0.3334, 0.5216], ["Ga", 0.6668, 0.6657, 0.5225], ["Ga", 0.8334, 0.0007, 0.5215], ["Ga", 0.669, 0.1687, 0.5213], ["Ga", 0.8343, 0.5008, 0.5226], ["Ga", 0.9963, 0.8307, 0.5225], ["Ga", 0.9959, 0.3333, 0.5214], ["N", 0.0, 0.5, 0.5084], ["N", 0.1667, 0.8333, 0.5084], ["N", 0.0, 0.0, 0.5084], ["N", 0.1667, 0.3333, 0.5084], ["N", 0.3333, 0.6667, 0.5084], ["N", 0.3333, 0.1667, 0.5084], ["N", 0.5, 0.5, 0.5084], ["N", 0.6667, 0.8333, 0.5084], ["N", 0.5, 0.0, 0.5084], ["N", 0.6667, 0.3333, 0.5084], ["N", 0.8333, 0.6667, 0.5084], ["N", 0.8333, 0.1667, 0.5084], ["Ga", 0.0, 0.5, 0.4683], ["Ga", 0.1667, 0.8333, 0.4683], ["Ga", 0.0, 0.0, 0.4683], ["Ga", 0.1667, 0.3333, 0.4683], ["Ga", 0.3333, 0.6667, 0.4683], ["Ga", 0.3333, 0.1667, 0.4683], ["Ga", 0.5, 0.5, 0.4683], ["Ga", 0.6667, 0.8333, 0.4683], ["Ga", 0.5, 0.0, 0.4683], ["Ga", 0.6667, 0.3333, 0.4683], ["Ga", 0.8333, 0.6667, 0.4683], ["Ga", 0.8333, 0.1667, 0.4683], ["N", 0.1667, 0.6667, 0.4552], ["N", 0.3333, 1.0, 0.4552], ["N", 0.1667, 0.1667, 0.4552], ["N", 0.3333, 0.5, 0.4552], ["N", 0.5, 0.8333, 0.4552], ["N", 0.5, 0.3333, 0.4552], ["N", 0.6667, 0.6667, 0.4552], ["N", 0.8333, 1.0, 0.4552], ["N", 0.6667, 0.1667, 0.4552], ["N", 0.8333, 0.5, 0.4552], ["N", 0.0, 0.8333, 0.4552], ["N", 1.0, 0.3333, 0.4552], ["Ga", 0.1667, 0.6667, 0.4151], ["Ga", 0.3333, 1.0, 0.4151], ["Ga", 0.1667, 0.1667, 0.4151], ["Ga", 0.3333, 0.5, 0.4151], ["Ga", 0.5, 0.8333, 0.4151], ["Ga", 0.5, 0.3333, 0.4151], ["Ga", 0.6667, 0.6667, 0.4151], ["Ga", 0.8333, 1.0, 0.4151], ["Ga", 0.6667, 0.1667, 0.4151], ["Ga", 0.8333, 0.5, 0.4151], ["Ga", 0.0, 0.8333, 0.4151], ["Ga", 1.0, 0.3333, 0.4151], ["N", 0.0, 0.5, 0.402], ["N", 0.1667, 0.8333, 0.402], ["N", 0.0, 0.0, 0.402], ["N", 0.1667, 0.3333, 0.402], ["N", 0.3333, 0.6667, 0.402], ["N", 0.3333, 0.1667, 0.402], ["N", 0.5, 0.5, 0.402], ["N", 0.6667, 0.8333, 0.402], ["N", 0.5, 0.0, 0.402], ["N", 0.6667, 0.3333, 0.402], ["N", 0.8333, 0.6667, 0.402], ["N", 0.8333, 0.1667, 0.402], ["Ga", 0.0, 0.5, 0.3619], ["Ga", 0.1667, 0.8333, 0.3619], ["Ga", 0.0, 0.0, 0.3619], ["Ga", 0.1667, 0.3333, 0.3619], ["Ga", 0.3333, 0.6667, 0.3619], ["Ga", 0.3333, 0.1667, 0.3619], ["Ga", 0.5, 0.5, 0.3619], ["Ga", 0.6667, 0.8333, 0.3619], ["Ga", 0.5, 0.0, 0.3619], ["Ga", 0.6667, 0.3333, 0.3619], ["Ga", 0.8333, 0.6667, 0.3619], ["Ga", 0.8333, 0.1667, 0.3619], ["N", 0.1667, 0.6667, 0.3488], ["N", 0.3333, 1.0, 0.3488], ["N", 0.1667, 0.1667, 0.3488], ["N", 0.3333, 0.5, 0.3488], ["N", 0.5, 0.8333, 0.3488], ["N", 0.5, 0.3333, 0.3488], ["N", 0.6667, 0.6667, 0.3488], ["N", 0.8333, 1.0, 0.3488], ["N", 0.6667, 0.1667, 0.3488], ["N", 0.8333, 0.5, 0.3488], ["N", 0.0, 0.8333, 0.3488], ["N", 1.0, 0.3333, 0.3488], ["H", 0.3333, 1.0, 0.3279], ["H", 0.1667, 0.1667, 0.3279], ["H", 0.3333, 0.5, 0.3279], ["H", 0.5, 0.8333, 0.3279], ["H", 0.6667, 0.6667, 0.3279], ["H", 0.6667, 0.1667, 0.3279], ["H", 0.8333, 0.5, 0.3279], ["H", 0.0, 0.8333, 0.3279], ["H", 1.0, 0.3333, 0.3279], ["Ga", 0.9838, 0.4916, 0.9973], ["Ga", 0.1649, 0.8354, 0.0066], ["Ga", 0.011, 0.0161, 0.9958], ["Ga", 0.1777, 0.3453, 0.9951], ["Ga", 0.3357, 0.669, 0.0011], ["Ga", 0.3586, 0.1797, 0.0001], ["Ga", 0.5038, 0.5058, 0.0029], ["Ga", 0.6657, 0.8329, 0.9994], ["Ga", 0.4999, 0.9961, 0.9991], ["Ga", 0.6477, 0.3246, 0.9986], ["Ga", 0.8327, 0.6739, 0.9992], ["Ga", 0.8362, 0.1694, 0.0054], ["N", 0.1601, 0.6627, 0.0111], ["N", 0.3358, 0.0001, 0.0135], ["N", 0.183, 0.179, 0.0107], ["N", 0.3331, 0.5033, 0.0139], ["N", 0.5027, 0.8362, 0.014], ["N", 0.504, 0.3453, 0.0171], ["N", 0.6704, 0.6745, 0.0145], ["N", 0.8345, 0.0004, 0.0123], ["N", 0.6665, 0.1666, 0.0126], ["N", 0.823, 0.4986, 0.0121], ["N", 0.0021, 0.8431, 0.0129], ["N", 0.0063, 0.3362, 0.012], ["Ga", 0.1655, 0.664, 0.053], ["Ga", 0.3351, 0.0019, 0.0537], ["Ga", 0.1699, 0.1697, 0.0513], ["Ga", 0.3327, 0.4988, 0.0531], ["Ga", 0.5013, 0.834, 0.0532], ["Ga", 0.5007, 0.3351, 0.0549], ["Ga", 0.6672, 0.6675, 0.0535], ["Ga", 0.8332, 0.9979, 0.0529], ["Ga", 0.6656, 0.1672, 0.0532], ["Ga", 0.8305, 0.4995, 0.052], ["Ga", 0.9979, 0.8348, 0.0532], ["Ga", 0.0035, 0.3353, 0.0528], ["N", 0.0, 0.5, 0.0663], ["N", 0.1667, 0.8333, 0.0663], ["N", 0.0, 0.0, 0.0663], ["N", 0.1667, 0.3333, 0.0663], ["N", 0.3333, 0.6667, 0.0663], ["N", 0.3333, 0.1667, 0.0663], ["N", 0.5, 0.5, 0.0663], ["N", 0.6667, 0.8333, 0.0663], ["N", 0.5, 0.0, 0.0663], ["N", 0.6667, 0.3333, 0.0663], ["N", 0.8333, 0.6667, 0.0663], ["N", 0.8333, 0.1667, 0.0663], ["Ga", 0.0, 0.5, 0.1064], ["Ga", 0.1667, 0.8333, 0.1064], ["Ga", 0.0, 0.0, 0.1064], ["Ga", 0.1667, 0.3333, 0.1064], ["Ga", 0.3333, 0.6667, 0.1064], ["Ga", 0.3333, 0.1667, 0.1064], ["Ga", 0.5, 0.5, 0.1064], ["Ga", 0.6667, 0.8333, 0.1064], ["Ga", 0.5, 0.0, 0.1064], ["Ga", 0.6667, 0.3333, 0.1064], ["Ga", 0.8333, 0.6667, 0.1064], ["Ga", 0.8333, 0.1667, 0.1064], ["N", 0.1667, 0.6667, 0.1195], ["N", 0.3333, 1.0, 0.1195], ["N", 0.1667, 0.1667, 0.1195], ["N", 0.3333, 0.5, 0.1195], ["N", 0.5, 0.8333, 0.1195], ["N", 0.5, 0.3333, 0.1195], ["N", 0.6667, 0.6667, 0.1195], ["N", 0.8333, 1.0, 0.1195], ["N", 0.6667, 0.1667, 0.1195], ["N", 0.8333, 0.5, 0.1195], ["N", 0.0, 0.8333, 0.1195], ["N", 1.0, 0.3333, 0.1195], ["Ga", 0.1667, 0.6667, 0.1596], ["Ga", 0.3333, 1.0, 0.1596], ["Ga", 0.1667, 0.1667, 0.1596], ["Ga", 0.3333, 0.5, 0.1596], ["Ga", 0.5, 0.8333, 0.1596], ["Ga", 0.5, 0.3333, 0.1596], ["Ga", 0.6667, 0.6667, 0.1596], ["Ga", 0.8333, 1.0, 0.1596], ["Ga", 0.6667, 0.1667, 0.1596], ["Ga", 0.8333, 0.5, 0.1596], ["Ga", 0.0, 0.8333, 0.1596], ["Ga", 1.0, 0.3333, 0.1596], ["N", 0.0, 0.5, 0.1727], ["N", 0.1667, 0.8333, 0.1727], ["N", 0.0, 0.0, 0.1727], ["N", 0.1667, 0.3333, 0.1727], ["N", 0.3333, 0.6667, 0.1727], ["N", 0.3333, 0.1667, 0.1727], ["N", 0.5, 0.5, 0.1727], ["N", 0.6667, 0.8333, 0.1727], ["N", 0.5, 0.0, 0.1727], ["N", 0.6667, 0.3333, 0.1727], ["N", 0.8333, 0.6667, 0.1727], ["N", 0.8333, 0.1667, 0.1727], ["Ga", 0.0, 0.5, 0.2128], ["Ga", 0.1667, 0.8333, 0.2128], ["Ga", 0.0, 0.0, 0.2128], ["Ga", 0.1667, 0.3333, 0.2128], ["Ga", 0.3333, 0.6667, 0.2128], ["Ga", 0.3333, 0.1667, 0.2128], ["Ga", 0.5, 0.5, 0.2128], ["Ga", 0.6667, 0.8333, 0.2128], ["Ga", 0.5, 0.0, 0.2128], ["Ga", 0.6667, 0.3333, 0.2128], ["Ga", 0.8333, 0.6667, 0.2128], ["Ga", 0.8333, 0.1667, 0.2128], ["N", 0.1667, 0.6667, 0.2259], ["N", 0.3333, 1.0, 0.2259], ["N", 0.1667, 0.1667, 0.2259], ["N", 0.3333, 0.5, 0.2259], ["N", 0.5, 0.8333, 0.2259], ["N", 0.5, 0.3333, 0.2259], ["N", 0.6667, 0.6667, 0.2259], ["N", 0.8333, 1.0, 0.2259], ["N", 0.6667, 0.1667, 0.2259], ["N", 0.8333, 0.5, 0.2259], ["N", 0.0, 0.8333, 0.2259], ["N", 1.0, 0.3333, 0.2259], ["H", 0.3333, 1.0, 0.2468], ["H", 0.1667, 0.1667, 0.2468], ["H", 0.3333, 0.5, 0.2468], ["H", 0.5, 0.8333, 0.2468], ["H", 0.6667, 0.6667, 0.2468], ["H", 0.6667, 0.1667, 0.2468], ["H", 0.8333, 0.5, 0.2468], ["H", 0.0, 0.8333, 0.2468], ["H", 1.0, 0.3333, 0.2468], ["La", 0.0066, 0.039, 0.7], ["Si", 0.0069, 0.5875, 0.8059], ["Si", 0.3534, 0.778, 0.753], ["O", 0.2329, 0.1065, 0.724], ["La", 0.363, 0.8014, 0.9191], ["O", 0.5683, 0.8388, 0.8219], ["Si", 0.7979, 0.839, 0.7473], ["La", 0.6312, 0.2356, 0.8861], ["La", 0.7184, 0.6131, 0.6935], ["Si", 0.6884, 0.5064, 0.828], ["O", 0.4098, 0.0603, 0.8292], ["O", 0.4155, 0.3756, 0.7217], ["O", 0.1772, 0.7246, 0.6565], ["O", 0.3396, 0.1293, 0.6121], ["O", 0.2864, 0.4341, 0.8147], ["N", 0.1066, 0.8085, 0.8644], ["La", 0.8248, 0.327, 0.6442], ["O", 0.1338, 0.0295, 0.8094], ["O", 0.8483, 0.9955, 0.6592], ["O", 0.6452, 0.802, 0.9607], ["O", 0.8444, 0.0192, 0.8353], ["O", 0.2203, 0.1595, 0.6681], ["O", 0.6459, 0.3241, 0.6123], ["N", 0.7722, 0.6058, 0.6174], ["Si", 0.2654, 0.2611, 0.7369], ["O", 0.4424, 0.8831, 0.7776], ["La", 0.9207, 0.3428, 0.7235], ["O", 0.3119, 0.6133, 0.7604], ["La", 0.8072, 0.5718, 0.7627], ["O", 0.3509, 0.6164, 0.8539], ["O", 0.1995, 0.3897, 0.9573], ["O", 0.4309, 0.0229, 0.6821], ["O", 0.9212, 0.6999, 0.9085], ["La", 0.5381, 0.6379, 0.7966], ["La", 0.2245, 0.24, 0.6276], ["O", 0.2994, 0.2271, 0.8593], ["La", 0.1631, 0.9592, 0.7677], ["O", 0.8674, 0.0847, 0.9049], ["La", 0.5094, 0.6897, 0.635], ["N", 0.2292, 0.3347, 0.9066], ["O", 0.91, 0.4283, 0.9637], ["La", 0.3597, 0.8306, 0.8268], ["N", 0.14, 0.3004, 0.7294], ["La", 0.3055, 0.026, 0.8731], ["N", 0.3181, 0.7038, 0.6139], ["N", 0.6185, 0.4691, 0.7955], ["O", 0.2163, 0.7942, 0.7459], ["La", 0.3785, 0.9545, 0.6377], ["O", 0.5136, 0.5233, 0.9656], ["O", 0.1172, 0.5253, 0.703], ["La", 0.0378, 0.5562, 0.8752], ["La", 0.0894, 0.7138, 0.7027], ["La", 0.7699, 0.5008, 0.9354], ["N", 0.1477, 0.593, 0.8202], ["La", 0.9455, 0.2894, 0.9306], ["O", 0.0286, 0.7376, 0.7938], ["La", 0.3349, 0.5513, 0.7126], ["O", 0.892, 0.2133, 0.7677], ["N", 0.729, 0.8555, 0.6129], ["N", 0.0203, 0.0676, 0.9596], ["N", 0.1666, 0.5602, 0.9162], ["N", 0.6626, 0.6393, 0.8402], ["La", 0.116, 0.3754, 0.7785], ["O", 0.6841, 0.6759, 0.7378], ["La", 0.252, 0.1843, 0.9356], ["La", 0.4294, 0.2193, 0.69], ["O", 0.4837, 0.9767, 0.9617], ["La", 0.8659, 0.8968, 0.9321], ["O", 0.8893, 0.8647, 0.8744], ["Si", 0.5007, 0.6516, 0.9523], ["O", 0.5796, 0.3931, 0.9055], ["O", 0.8653, 0.5485, 0.8269], ["N", 0.7778, 0.843, 0.7815], ["Si", 0.2149, 0.497, 0.837], ["O", 0.3776, 0.68, 0.965], ["N", 0.4965, 0.2284, 0.9702], ["O", 0.9553, 0.4829, 0.7793], ["O", 0.9576, 0.8623, 0.7401], ["O", 0.6047, 0.3676, 0.8477], ["N", 0.0211, 0.5019, 0.6168], ["Si", 0.6217, 0.4532, 0.6255], ["O", 0.6091, 0.4134, 0.6587], ["Si", 0.2605, 0.4816, 0.924], ["N", 0.5872, 0.9503, 0.6444], ["La", 0.7406, 0.0293, 0.7942], ["O", 0.5277, 0.6672, 0.6804], ["La", 0.9313, 0.8348, 0.6342], ["O", 0.0448, 0.0417, 0.6098], ["N", 0.0788, 0.3751, 0.8549], ["La", 0.0471, 0.1661, 0.868], ["Si", 0.153, 0.6628, 0.6251], ["O", 0.0998, 0.9802, 0.9053], ["N", 0.8499, 0.5292, 0.7168], ["O", 0.9429, 0.8055, 0.6811], ["O", 0.7879, 0.9479, 0.7255], ["La", 0.6599, 0.8488, 0.8631], ["La", 0.6172, 0.9614, 0.6928], ["O", 0.4356, 0.8021, 0.7237], ["Si", 0.7527, 0.9979, 0.6322], ["N", 0.4716, 0.4529, 0.6146], ["La", 0.9284, 0.8432, 0.8252], ["O", 0.7857, 0.2122, 0.6878], ["O", 0.1313, 0.7954, 0.6112], ["N", 0.8297, 0.1588, 0.6161], ["O", 0.2813, 0.2431, 0.7695], ["N", 0.4455, 0.6148, 0.9196], ["N", 0.4032, 0.0742, 0.9188], ["O", 0.8437, 0.7002, 0.9628], ["La", 0.382, 0.2447, 0.8141], ["O", 0.8497, 0.3902, 0.8994], ["La", 0.4521, 0.4577, 0.8773], ["Si", 0.5149, 0.1241, 0.9457], ["Si", 0.0056, 0.8297, 0.8876], ["O", 0.4708, 0.9084, 0.877], ["O", 0.6777, 0.2087, 0.9354]]}, "definitions": "The barrier for holes is the channel's valence edge less the insulator's, and that for electrons is the insulator's conduction edge less the channel's. By our own rule, the glass's valence edge passes over one filled level for every 20 anions, which in oxides usually puts it 0.2 to 0.7 eV under the highest, and with nitrogen can put it further. Its conduction edge passes over up to as many empty levels that are spread over fewer than ten atoms.", "run_times": ["r²SCAN and HSE06 on the channel's crystal (4 atoms): 11 s on 16 vCPUs (Intel Xeon).", "melt, quench and vibrations of the glass with PET-MAD, 6 runs (97 atoms): 1,858 to 2,041 s each on 4 vCPUs (AMD EPYC).", "r²SCAN relaxation of the glass in the DFT code, 6 runs (97 atoms): 302 to 927 s each on 16 vCPUs (Intel Xeon).", "levels of the glass in the DFT code, once with HSE06 and twice with dielectric-dependent PBE0, 6 runs (97 atoms): 361 to 512 s each on 16 vCPUs (Intel Xeon).", "melt and quench of the insulator on the channel with PET-MAD, 10 runs (283 atoms): 1,113 to 5,206 s each on 16 vCPUs (AMD EPYC).", "r²SCAN relaxation of the stack in the DFT code, 10 runs (373 atoms): 660 to 1,631 s each on 16 vCPUs (Intel Xeon)."]}